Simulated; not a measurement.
{"title": "Selective deposition: binding and first reactions of Hf(MeCp)₂Me(OMe) [methoxo(methyl)bis(methylcyclopentadienyl)hafnium] on amorphous SiO₂ with 4.1 OH per nm²", "notation": "A star marks what is bound to the surface. MeCp is methylcyclopentadienyl, Me is methyl and OMe is methoxo.", "series": [{"series": "Selective deposition: Hf(MeCp)₂Me(OMe) [methoxo(methyl)bis(methylcyclopentadienyl)hafnium] on each surface", "what_changes": "the surface"}, {"series": "Selective deposition: each precursor on amorphous SiO₂ with 4.1 OH per nm²", "what_changes": "the precursor"}], "method": {"slab": "The slab was cut from a glass that the learned potential PET-MAD-S 1.6 quenched from the melt, and that r²SCAN+rVV10 relaxed to zero stress. Its lower part is held, and the cut bonds there are capped with H or OH. That potential chose which silanols to condense, and annealed the top, and r²SCAN+rVV10 then chose among several forms. For this record DFT relaxed all but the 34 held atoms of the slab's 101 (Si₂₉H₁₂O₆₀), in a periodic cell of 12.05 by 12.04 Å at 91° (1.45 nm²) that is 32.5 Å high.", "dft": "Plane-wave PAW DFT, with a cutoff of 540 eV (around which the plane waves fade out), the Γ point alone, Gaussian smearing of 0.01 eV and a dipole correction. Each gas is one molecule in a box, at the same cutoff. Structures were converged on r²SCAN+rVV10's own forces, to 0.03 eV/Å unless a doubt says otherwise, by our optimiser, in which a learned potential only chooses the next point. Each energy is then a single point with a search for lower electronic states, magnetic ones included. The values in HSE06-D3(BJ), optB88-vdW, rev-vdW-DF2 and ωB97M-V are such single points on r²SCAN+rVV10's structures, and not those methods' own minima or saddles.", "search_for_poses": "Poses of the whole molecule were proposed by the learned potential PET-MAD-S 1.6.0 and another learned potential, from 240 starts and by brief heating. DFT relaxed 6 of the lowest. The bound state is the lowest that stayed whole, of those and of the reactions' own starts, and a lower one may exist.", "search_for_reactions": "The sorts of reaction were chosen by rule, from the molecule's groups and the face's sites. Each was searched with the potential PET-MAD (PET-MAD-S 1.6, learned from r²SCAN without spin), with D3(BJ) added, from many docked starts at a few sites of each kind and from the lowest poses, by climbing from half-made bonds and by driving them. A second search with a learned potential proposed further paths. DFT followed the likeliest paths of the likeliest sorts, going by their tops and by how firmly their products are held. A product is its own path's, and a lower one may lie at another site. A saddle has a negative curvature in DFT, and was followed down on both sides. No barrier was searched for between the gas, the bound state and a path's own start. A lower path, or another reaction altogether, may exist.", "warnings": "The optimiser's points go through the program's interface for dynamics, which can warn of a trajectory's energy whenever the search jumps to an unrelated structure. A real change of electronic state at a given structure shows against its single point, and is then listed as a doubt.", "states": "All of these are r²SCAN+rVV10's, unless a key names another method. An atom's number is its place in the cell, and a bonded neighbour is any atom within about 1.3 times the sum of the covalent radii, which at a saddle can be a mere contact. Energies count from the surface before the step, with any arriving gas far away. An imaginary wavenumber is from DFT's curvature along a direction that the optimiser's model gave, so its size is a lower limit. A slab's gap and edges are those of the whole thin slab at its k-points, surface states and underside included, so they aren't the material's own. Where a molecule has no bound empty level, its LUMO is a state of its box. The dipole is the whole cell's, and is positive where its positive end is on top. Lists of vibrations hold the other atoms still, and so can give a smaller imaginary one. Positions are those of the molecule and the atoms that hold it, with the vacuum along +z."}, "known_errors": ["This method's transition states missed our check against measurements: r²SCAN+rVV10 put 18 of 19, mostly of small molecules on silicon and metals, lower against the gas than experiments do, and was off by 0.38 eV on average (76% of their mean size, or 3.7 decades in a rate at 250 °C), and rev-vdW-DF2 by 0.30 eV (59%). A second check judged r²SCAN+rVV10's mean errors by pass marks that we fixed beforehand. Its measurements are mostly of small molecules, and its desorptions mostly of weakly bound ones, near 200 K. The 55 free-energy barriers to desorption from metals were 22% off, mostly too high, which passes, but is no better than guessing one value for all (rev-vdW-DF2 was 30% off, mostly too low, and misses). Without Au and Ag r²SCAN+rVV10's error is 32%, which would miss. The 31 on bare oxides and graphite were 18% off, which passes (rev-vdW-DF2 was 29% off, and misses). The 20 prefactors of desorption were 1.5 decades off, mostly too high, which only just passes, but is no better than guessing one value for all. The 16 free-energy barriers to a first reaction on metals were 26% off, mostly too low, which misses (rev-vdW-DF2 was 26% off, mostly too low, and misses). The 14 free-energy barriers to a layer's decomposition on metals were 51% off, mostly too high, which misses, and is no better than guessing one value for all (rev-vdW-DF2 was 50% off, and misses). The worst was four times too high, in a perfect layer that left its fragments no free site, and 3 more layers gave no value. The 10 chances that a precursor reacts at a collision were 4.2 decades off, too high in 8, which misses, and is no better than guessing one value for all (rev-vdW-DF2 was 4.0 decades off, too high in 8, and misses). About half of those references are our estimates from the dose that saturates a face, whereas the calculation is for its best site. The 12 chances that H₂ or CH₄ reacts at a collision with a metal were 1.6 decades off, too high in 12, which passes (rev-vdW-DF2 was 1.0 decades off, too high in 10, and passes). The 43 full layers' densities were 27% off, which misses. On metals the outcome was right for 42 of 43 molecules that react on heating, and 18 of 27 that leave whole, which misses. Another 5 of its slowest cases hadn't ended. No rate was checked for a precursor of Mo, Ru or Hf, on a native oxide, or for any precursor on a layer.", "In r²SCAN+rVV10, 39 bound states moved by 0.02 eV on average (1% of the binding), and by 0.2 eV at most. The tops of 34 fastest reactions moved by 0.11 eV (11% of the barrier): four were lower by 0.1 to 0.5 eV, and three were higher, the worst by 0.8 and 1.2 eV. Once a slower reaction's top fell by 0.5 eV, which made it the fastest. Both searches share their potentials and their rules for sites, so they can miss the same path.", "Outside the rates, energies are electronic ones, extrapolated to no smearing, with no zero-point, thermal or entropy terms and no spin–orbit coupling. They hold for this slab and coverage, and the slab's size wasn't varied for this case.", "The face is one ideal slab, without steps, defects or impurities other than any that its description names, and it carries one such molecule in each cell.", "These are calculated steps on ideal slabs, and no forecast of whether or where a film grows, even where the methods agree. A rule that we built on such steps called 22 of 50 published cases of selective deposition rightly (44%), where always saying “no selectivity” gets 25.", "The SiO₂ slab isn't in its lowest form. The values here count from the slab as it was prepared, unless they say otherwise."], "doubts": ["This is one patch of 1.5 nm² of one glass, whose sites differ from each other and from other patches'. It has strained small rings, and hollows about 5 Å deep."], "binding": {"reference": "The binding counts from another form of the surface, 0.02 eV below the prepared one in r²SCAN+rVV10, which was met in this search, so that the surface's own rearrangement isn't taken for binding. “The surface alone” below is that form, whose levels and dipole can differ from the prepared one's.", "value": {"quantity": "adsorption energy, which is negative where it binds. With its sign turned it's the barrier to desorption, if none lies in the way of adsorption", "eV": {"r²SCAN+rVV10": -1.55, "HSE06-D3(BJ)": -1.7, "optB88-vdW": -1.84, "rev-vdW-DF2": -1.45, "ωB97M-V": -1.61}, "agreement": "The slab's 5 methods with dispersion agree on the sign, and span 0.39 eV, or 25% of r²SCAN+rVV10's value."}, "relaxed_poses_above_the_lowest_in_r²SCAN+rVV10_eV": "0.00, 0.16, 0.17, 0.42, 0.42, 0.49. These are the relaxations' own energies, before any search for a lower magnetic state.", "held_by": "1 hydrogen bond between its O and the face's H", "shortest_distances_Å": {"its O to the face's H": 1.56}, "its_most_stretched_bond": "Hf–O, by 4%", "states": {"the surface alone": {"bonded_neighbours_Å": {"H93": "O92 0.96", "H99": "O98 0.96"}, "bader_charges_e": {"H93": 0.61, "H99": 0.63}, "gap_eV": {"r²SCAN+rVV10": 6.2, "HSE06-D3(BJ)": 7.32}, "band_edges_from_the_vacuum_eV": {"r²SCAN+rVV10": {"highest_filled": -7.93, "lowest_empty": -1.73}, "HSE06-D3(BJ)": {"highest_filled": -8.87, "lowest_empty": -1.54}}, "dipole_e_Å": -0.34}, "the free molecule": {"bonded_neighbours_Å": {"Hf102": "O134 1.93, 11 C at 2.26 to 2.56", "C108": "H115 1.08, C107 1.40, C103 1.42, Hf102 2.53", "O134": "C133 1.39, Hf102 1.93"}, "bader_charges_e": {"Hf102": 2.27, "C108": -0.16, "O134": -1.24}, "homo_lumo_gap_eV": {"r²SCAN+rVV10": 4.4, "HSE06-D3(BJ)": 5.19}}, "the bound molecule": {"bonded_neighbours_Å": {"H93": "O92 0.97", "H99": "O98 1.01", "Hf102": "O134 2.01, 11 C at 2.24 to 2.57", "C108": "H115 1.08, C107 1.41, C103 1.42, Hf102 2.50", "O134": "C133 1.41, Hf102 2.01"}, "bader_charges_e": {"H93": 0.63, "H99": 0.66, "Hf102": 2.27, "C108": -0.2, "O134": -1.24, "sum over the atoms from the gas": 0.09}, "gap_eV": {"r²SCAN+rVV10": 3.98, "HSE06-D3(BJ)": 4.8}, "dipole_e_Å": -0.02}}, "vibrations": {"method": "r²SCAN+rVV10, harmonic, with imaginary wavenumbers written as negative", "moving_atoms": "C14H21HfO", "zero_point_energy_less_the_reactants_eV": 0.05, "wavenumbers_per_cm": [3244, 3234, 3229, 3226, 3220, 3210, 3202, 3199, 3128, 3116, 3091, 3078, 3072, 3063, 3061, 3045, 3026, 3022, 2985, 2982, 2713, 1522, 1520, 1506, 1495, 1492, 1488, 1480, 1478, 1467, 1437, 1432, 1427, 1426, 1415, 1414, 1404, 1399, 1375, 1373, 1265, 1259, 1258, 1252, 1193, 1173, 1171, 1133, 1094, 1092, 1089, 1068, 1065, 1055, 1050, 1046, 1044, 996, 995, 965, 956, 951, 930, 918, 880, 870, 869, 863, 843, 825, 819, 814, 654, 644, 642, 636, 634, 630, 622, 524, 477, 425, 362, 353, 344, 336, 300, 295, 285, 267, 250, 242, 235, 205, 199, 185, 168, 157, 151, 132, 126, 96, 91, 77, 70, 63, 49, 39, 36, 29, 20]}, "positions_Å": "O92 -0.75 0.78 15.78; H93 -0.17 1.53 15.95; O98 7.30 2.84 16.14; H99 6.45 2.84 16.69; Hf102 3.60 3.78 17.10; C103 1.85 2.14 17.81; C104 2.78 1.34 17.09; C105 3.59 0.22 17.64; C106 2.77 1.80 15.76; C107 1.80 2.84 15.64; C108 1.22 3.03 16.90; H109 1.62 2.03 18.86; H110 4.62 0.27 17.29; H111 3.18 -0.74 17.31; H112 3.58 0.22 18.73; H113 3.41 1.43 14.97; H114 1.58 3.40 14.74; H115 0.47 3.77 17.14; C116 3.84 5.11 19.22; C117 4.65 5.79 18.28; C118 6.14 5.96 18.32; C119 3.79 6.28 17.27; C120 2.46 5.92 17.59; C121 2.49 5.20 18.81; H122 4.20 4.62 20.11; H123 6.46 6.24 19.32; H124 6.46 6.73 17.62; H125 6.67 5.04 18.05; H126 4.10 6.84 16.40; H127 1.57 6.16 17.02; H128 1.64 4.79 19.33; C129 4.43 4.40 15.11; H130 5.35 4.97 15.24; H131 4.64 3.54 14.47; H132 3.75 5.05 14.55; C133 5.86 2.44 18.93; O134 5.26 2.84 17.71; H135 6.73 1.82 18.72; H136 5.16 1.86 19.53; H137 6.19 3.31 19.51"}, "reactions": [{"sort": "exchange of its Me with the face's O–H", "equation": "O–H* + Hf(MeCp)₂Me(OMe) → O–Hf(MeCp)₂(OMe)* + CH₄", "reacting_bonds": {"where_the_path's_search_began": "at an OH bonded to one Si, with that group's own hydrogen", "bonds_to_form": ["H99–C129", "Hf102–O98"], "bonds_to_break": ["O98–H99", "Hf102–C129"]}, "outcome": "Two saddles were found on the path.", "doubts": ["Some of these results are doubtful; see the notes after them."], "reference": "Its energies count from another form of the surface, 0.02 eV below the prepared one in r²SCAN+rVV10.", "values": [{"quantity": "barrier, from the bound molecule to the highest saddle", "eV": {"r²SCAN+rVV10": 0.81, "HSE06-D3(BJ)": 0.91, "optB88-vdW": 0.78, "rev-vdW-DF2": 0.73, "ωB97M-V": 1.0}, "agreement": "The slab's 5 methods with dispersion span 0.27 eV, or 33% of r²SCAN+rVV10's value."}, {"quantity": "energy of the highest saddle, from the reactants apart", "eV": {"r²SCAN+rVV10": -0.73, "HSE06-D3(BJ)": -0.8, "optB88-vdW": -1.06, "rev-vdW-DF2": -0.72, "ωB97M-V": -0.61}, "agreement": "The slab's 5 methods with dispersion agree on the sign, and span 0.45 eV, or 62% of r²SCAN+rVV10's value."}, {"quantity": "energy of the path's last minimum, from the reactants apart. It lies near or above the products apart, and no barrier between the two is known", "eV": {"r²SCAN+rVV10": -2.75, "HSE06-D3(BJ)": -2.8, "optB88-vdW": -3.01, "rev-vdW-DF2": -2.6, "ωB97M-V": -2.81}, "agreement": "The slab's 5 methods with dispersion agree on the sign, and span 0.41 eV, or 15% of r²SCAN+rVV10's value."}, {"quantity": "reaction energy with the by-product in the gas, from the reactants apart", "eV": {"r²SCAN+rVV10": -2.88, "HSE06-D3(BJ)": -2.94, "optB88-vdW": -3.15, "rev-vdW-DF2": -2.74, "ωB97M-V": -2.95}, "agreement": "The slab's 5 methods with dispersion agree on the sign, and span 0.41 eV, or 14% of r²SCAN+rVV10's value."}], "states": [{"state": "the path's start", "is": "a minimum", "energy_eV": -1.55, "lengths_Å": {"H99–C129": 3.0, "Hf102–O98": 3.93, "O98–H99": 1.01, "Hf102–C129": 2.24}, "bonded_neighbours_Å": {"O98": "H99 1.01, Si74 1.61", "H99": "O98 1.01", "Hf102": "O134 2.01, 11 C at 2.24 to 2.57", "C129": "H131 1.10, H132 1.10, H130 1.10, Hf102 2.24"}, "bader_charges_e": {"O98": -1.5, "H99": 0.66, "Hf102": 2.27, "C129": -0.47, "sum over the atoms from the gas": 0.09}, "gap_eV": {"r²SCAN+rVV10": 3.98, "HSE06-D3(BJ)": 4.8}, "dipole_e_Å": -0.02}, {"state": "saddle 1", "is": "a saddle", "energy_eV": -0.73, "lengths_Å": {"H99–C129": 1.38, "Hf102–O98": 3.57, "O98–H99": 1.29, "Hf102–C129": 2.41}, "angles_deg": {"O98–H99–C129": 155, "Hf102–C129–H99": 78, "H99–O98–Hf102": 29, "C129–Hf102–O98": 47}, "imaginary_wavenumber_per_cm": 1180, "bonded_neighbours_Å": {"O98": "Si74 1.59", "H99": "C129 1.38", "Hf102": "O134 1.91, H132 2.26, 11 C at 2.41 to 2.55", "C129": "H131 1.09, H130 1.09, H132 1.11, H99 1.38, Hf102 2.41"}, "bader_charges_e": {"O98": -1.49, "H99": 0.45, "Hf102": 2.3, "C129": -0.48}, "gap_eV": {"r²SCAN+rVV10": 4.16, "HSE06-D3(BJ)": 4.97}, "dipole_e_Å": 0.04, "other_bonds_since_the_reactants": "Hf102–H132 formed"}, {"state": "intermediate 1", "is": "a minimum", "energy_eV": -1.33, "lengths_Å": {"H99–C129": 1.11, "Hf102–O98": 4.23, "O98–H99": 2.46, "Hf102–C129": 2.67}, "other_bonds_since_the_reactants": "H97–O98, H99–Hf102 and Hf102–H132 formed, and O96–H97 parted"}, {"state": "saddle 2", "is": "a saddle", "energy_eV": -1.12, "lengths_Å": {"H99–C129": 1.11, "Hf102–O98": 3.27, "O98–H99": 2.23, "Hf102–C129": 2.95}, "angles_deg": {"O98–H99–C129": 156, "Hf102–C129–H99": 47, "H99–O98–Hf102": 46, "C129–Hf102–O98": 63}, "imaginary_wavenumber_per_cm": 59, "bonded_neighbours_Å": {"O98": "Si74 1.57", "H99": "C129 1.11, Hf102 2.34", "Hf102": "O134 1.90, H99 2.34, 10 C at 2.44 to 2.54", "C129": "H131 1.09, H132 1.09, H130 1.09, H99 1.11"}, "bader_charges_e": {"O98": -1.55, "H99": -0.04, "Hf102": 2.3, "C129": -0.04}, "gap_eV": {"r²SCAN+rVV10": 3.58, "HSE06-D3(BJ)": 4.4}, "dipole_e_Å": 0.2}, {"state": "the path's end", "is": "a minimum", "energy_eV": -2.75, "lengths_Å": {"H99–C129": 1.09, "Hf102–O98": 2.07, "O98–H99": 2.94, "Hf102–C129": 5.02}, "bonded_neighbours_Å": {"O98": "Si74 1.60, Hf102 2.07", "H99": "C129 1.09", "Hf102": "O134 1.92, O98 2.07, 10 C at 2.49 to 2.57", "C129": "H99 1.09, H132 1.09, H130 1.09, H131 1.09"}, "bader_charges_e": {"O98": -1.54, "H99": -0.01, "Hf102": 2.4, "C129": 0.01}, "gap_eV": {"r²SCAN+rVV10": 4.0, "HSE06-D3(BJ)": 4.81}, "dipole_e_Å": 0.1}, {"state": "the surface after the step", "is": "a minimum", "lengths_Å": {"Hf102–O98": 2.08}, "bonded_neighbours_Å": {"O98": "Si74 1.60, Hf102 2.08", "Hf102": "O134 1.92, O98 2.08, 10 C at 2.48 to 2.58"}, "bader_charges_e": {"O98": -1.54, "Hf102": 2.38}, "gap_eV": {"r²SCAN+rVV10": 4.0, "HSE06-D3(BJ)": 4.7}, "band_edges_from_the_vacuum_eV": {"r²SCAN+rVV10": {"highest_filled": -5.47, "lowest_empty": -1.47}, "HSE06-D3(BJ)": {"highest_filled": -5.93, "lowest_empty": -1.23}}, "dipole_e_Å": -0.13}, {"state": "the leaving gas", "is": "a molecule of CH₄", "lengths_Å": {"H99–C129": 1.09}, "bonded_neighbours_Å": {"H99": "C129 1.09", "C129": "H130 1.09, H132 1.09, H99 1.09, H131 1.09"}, "bader_charges_e": {"H99": -0.01, "C129": 0.02}, "homo_lumo_gap_eV": {"r²SCAN+rVV10": 9.73, "HSE06-D3(BJ)": 10.18}}], "vibrations_at_its_top": {"method": "r²SCAN+rVV10, harmonic, with imaginary wavenumbers written as negative", "moving_atoms": "C14H21HfO2", "zero_point_energy_less_the_reactants_eV": -0.02, "wavenumbers_per_cm": [3236, 3230, 3228, 3216, 3215, 3206, 3203, 3200, 3127, 3121, 3120, 3094, 3090, 3057, 3057, 3030, 3027, 3027, 2966, 2891, 1524, 1520, 1507, 1500, 1491, 1487, 1485, 1481, 1474, 1473, 1459, 1454, 1436, 1424, 1421, 1412, 1405, 1400, 1373, 1371, 1288, 1265, 1259, 1257, 1249, 1208, 1185, 1172, 1167, 1096, 1087, 1067, 1064, 1059, 1055, 1044, 1042, 1000, 998, 956, 952, 942, 932, 891, 869, 868, 863, 852, 830, 827, 825, 820, 764, 646, 642, 640, 635, 634, 625, 610, 498, 491, 409, 383, 379, 354, 353, 341, 338, 305, 293, 282, 263, 246, 227, 222, 196, 180, 171, 162, 154, 140, 121, 114, 93, 87, 73, 66, 47, 44, 36, 31, 20, -1138]}, "positions_Å": {"saddle 1": "Si74 7.36 1.95 14.88; O98 7.08 3.01 16.04; H99 5.89 3.49 15.88; Hf102 3.79 3.60 17.28; C103 1.86 2.13 17.86; C104 2.73 1.28 17.14; C105 3.44 0.09 17.67; C106 2.82 1.79 15.82; C107 1.93 2.90 15.71; C108 1.33 3.11 16.96; H109 1.59 2.01 18.90; H110 4.46 0.03 17.29; H111 2.92 -0.83 17.38; H112 3.48 0.12 18.76; H113 3.44 1.38 15.04; H114 1.76 3.50 14.82; H115 0.63 3.90 17.20; C116 4.10 4.98 19.33; C117 4.98 5.55 18.38; C118 6.48 5.59 18.44; C119 4.18 6.10 17.35; C120 2.82 5.86 17.65; C121 2.77 5.16 18.88; H122 4.40 4.46 20.23; H123 6.82 5.80 19.45; H124 6.86 6.37 17.78; H125 6.93 4.65 18.12; H126 4.56 6.62 16.48; H127 1.96 6.17 17.06; H128 1.88 4.84 19.40; C129 4.87 4.11 15.19; H130 5.50 4.96 14.91; H131 4.81 3.43 14.34; H132 3.87 4.57 15.24; C133 6.14 2.15 18.98; O134 5.09 2.50 18.13; H135 7.08 2.15 18.41; H136 5.98 1.15 19.39; H137 6.24 2.86 19.80", "the surface after the step": "Si74 7.32 1.95 14.85; O98 6.99 2.96 16.05; Hf102 5.18 3.54 16.88; C103 3.18 4.86 16.12; C104 3.06 3.62 15.44; C105 1.98 2.62 15.62; C106 4.17 3.52 14.57; C107 4.93 4.72 14.65; C108 4.32 5.55 15.61; H109 2.49 5.24 16.86; H110 2.33 1.61 15.39; H111 1.14 2.85 14.95; H112 1.60 2.62 16.64; H113 4.38 2.67 13.93; H114 5.82 4.93 14.08; H115 4.68 6.52 15.91; C116 5.88 3.26 19.30; C117 6.92 4.02 18.72; C118 8.35 3.61 18.63; C119 6.36 5.25 18.29; C120 4.99 5.26 18.66; C121 4.69 4.02 19.26; H122 5.98 2.26 19.68; H123 8.46 2.57 18.34; H124 8.84 3.74 19.60; H125 8.89 4.23 17.91; H126 6.89 6.05 17.79; H127 4.30 6.07 18.49; H128 3.72 3.71 19.62; C133 4.10 0.68 17.93; O134 4.43 1.79 17.17; H135 4.80 -0.14 17.72; H136 3.09 0.32 17.67; H137 4.13 0.90 19.00"}, "notes_on_the_results": {"doubts": ["Another proposed path, which might be lower, came to nothing in DFT. The path has a hump, at which no saddle was found."]}}, {"sort": "exchange of its OMe with the face's O–H", "equation": "O–H* + Hf(MeCp)₂Me(OMe) → O–Hf(MeCp)₂Me* + MeOH", "reacting_bonds": {"where_the_path's_search_began": "at an OH bonded to one Si, with that group's own hydrogen", "bonds_to_form": ["H99–O134", "Hf102–O98"], "bonds_to_break": ["O98–H99"], "bonds_free_to_break_or_stay": ["Hf102–O134"]}, "outcome": "One saddle was found on the path.", "reference": "Its energies count from another form of the surface, 0.02 eV below the prepared one in r²SCAN+rVV10.", "values": [{"quantity": "barrier, from the bound molecule to the highest saddle", "eV": {"r²SCAN+rVV10": 0.74, "HSE06-D3(BJ)": 0.76, "optB88-vdW": 0.68, "rev-vdW-DF2": 0.72, "ωB97M-V": 0.69}, "agreement": "The slab's 5 methods with dispersion span 0.08 eV, or 11% of r²SCAN+rVV10's value."}, {"quantity": "energy of the highest saddle, from the reactants apart", "eV": {"r²SCAN+rVV10": -0.81, "HSE06-D3(BJ)": -0.94, "optB88-vdW": -1.17, "rev-vdW-DF2": -0.73, "ωB97M-V": -0.92}, "agreement": "The slab's 5 methods with dispersion agree on the sign, and span 0.44 eV, or 54% of r²SCAN+rVV10's value."}, {"quantity": "reaction energy with all the products on the surface, from the reactants apart", "eV": {"r²SCAN+rVV10": -1.23, "HSE06-D3(BJ)": -1.28, "optB88-vdW": -1.46, "rev-vdW-DF2": -1.04, "ωB97M-V": -1.42}, "agreement": "The slab's 5 methods with dispersion agree on the sign, and span 0.42 eV, or 34% of r²SCAN+rVV10's value."}, {"quantity": "reaction energy with the by-product in the gas, from the reactants apart", "eV": {"r²SCAN+rVV10": -1.07, "HSE06-D3(BJ)": -1.27, "optB88-vdW": -1.33, "rev-vdW-DF2": -0.98, "ωB97M-V": -1.25}, "agreement": "The slab's 5 methods with dispersion agree on the sign, and span 0.35 eV, or 33% of r²SCAN+rVV10's value."}, {"quantity": "desorption energy of the by-product, which includes the surface's relaxation afterwards, with no barrier searched for", "eV": {"r²SCAN+rVV10": 0.16, "HSE06-D3(BJ)": 0.02, "optB88-vdW": 0.12, "rev-vdW-DF2": 0.06, "ωB97M-V": 0.17}, "agreement": "The slab's 5 methods with dispersion agree on the sign, and span 0.15 eV, or 94% of r²SCAN+rVV10's value."}], "states": [{"state": "the saddle", "is": "a saddle", "energy_eV": -0.81, "lengths_Å": {"H99–O134": 1.01, "Hf102–O98": 2.81, "O98–H99": 1.55, "Hf102–O134": 2.23}, "angles_deg": {"O98–H99–O134": 146, "Hf102–O134–H99": 94, "H99–O98–Hf102": 63, "O134–Hf102–O98": 57}, "imaginary_wavenumber_per_cm": 39, "bonded_neighbours_Å": {"O98": "Si74 1.59", "H99": "O134 1.01", "Hf102": "O134 2.23, 11 C at 2.25 to 2.58", "O134": "H99 1.01, C133 1.43, Hf102 2.23"}, "bader_charges_e": {"O98": -1.55, "H99": 0.64, "Hf102": 2.24, "O134": -1.25}, "gap_eV": {"r²SCAN+rVV10": 4.26, "HSE06-D3(BJ)": 4.96}, "dipole_e_Å": -0.35}, {"state": "the path's end", "is": "a minimum", "energy_eV": -1.23, "lengths_Å": {"H99–O134": 0.97, "Hf102–O98": 2.08, "O98–H99": 2.35, "Hf102–O134": 3.2}, "bonded_neighbours_Å": {"O98": "Si74 1.59, Hf102 2.08", "H99": "O134 0.97", "Hf102": "O98 2.08, 11 C at 2.25 to 2.59", "O134": "H99 0.97, C133 1.42"}, "bader_charges_e": {"O98": -1.54, "H99": 0.6, "Hf102": 2.27, "O134": -1.17}, "gap_eV": {"r²SCAN+rVV10": 4.07, "HSE06-D3(BJ)": 4.73}, "dipole_e_Å": -0.36}, {"state": "the surface after the step", "is": "a minimum", "lengths_Å": {"Hf102–O98": 2.07}, "bonded_neighbours_Å": {"O98": "Si74 1.60, Hf102 2.07", "Hf102": "O98 2.07, 11 C at 2.24 to 2.57"}, "bader_charges_e": {"O98": -1.53, "Hf102": 2.26}, "gap_eV": {"r²SCAN+rVV10": 4.08, "HSE06-D3(BJ)": 4.89}, "band_edges_from_the_vacuum_eV": {"r²SCAN+rVV10": {"highest_filled": -5.91, "lowest_empty": -1.83}, "HSE06-D3(BJ)": {"highest_filled": -6.33, "lowest_empty": -1.45}}, "dipole_e_Å": -0.28}]}], "rates": {"about": "Rates are by transition-state theory, from each named method's energies on r²SCAN+rVV10's structures, with a value for each temperature. The spread is the range of the methods' logarithms. rev-vdW-DF2 and optB88-vdW are close kin, so their agreement shows little. Gases are ideal, with their translation, rigid rotation, symmetry number and spin. Calculated vibrations are r²SCAN+rVV10's harmonic ones, of the whole molecule and of the surface's light atoms that it engages. A small imaginary one counts as real, and any under 50 cm⁻¹ is raised to that. Estimated vibrations come from a rule of ours, which turns a gas's rigid motions into soft vibrations and is fitted to calculated ones, so their prefactors are only typical ones. On 919 calculated states, most of them outside that fit, it misses the free energy's thermal part by 12% on average (about 13-fold in a rate at 280 °C), and by far more with bulky ligands, so it's shifted to match a like calculated state where there is one. Every site is taken to cover 0.2 nm², to match the calculated one, to ignore its neighbours and to trap each molecule that strikes it while it's empty. Desorption follows from that by detailed balance. “At once” marks a constant over kT/h, about 10¹³ s⁻¹, where this theory fails and no spread is given. A reaction's rate is how fast an unreacted site is converted for good, if that were its only reaction. A product can fall back until its by-product leaves, or until a further step uses it up, which is assumed to take a second. Only the time that a site spends unreacted is counted, so a rate can exceed that step's. The rate includes the wait for a molecule, so it can't exceed the collisions, and methods that all reach that limit may still differ on the barrier. Tunnelling, other conformers and a weakly bound molecule's free gliding are left out, so the spread isn't the whole error. These are single steps on an ideal face, and not rates of growth.", "celsius": [150, 250, 350, 450], "gas_pressure_Pa": 10, "log10_collisions_with_a_site_per_second": [4.1, 4.1, 4.0, 4.0], "the_whole_molecule": {"vibrations": "calculated", "entropy_of_adsorption_J_per_mol_K_at_250_C_and_1_bar": -232, "desorption": {"log10_prefactor_per_second_at_250_C": 20.0, "arrhenius_activation_energy_eV_at_250_C": {"r²SCAN+rVV10": 1.45, "rev-vdW-DF2": 1.36, "optB88-vdW": 1.75, "HSE06-D3(BJ)": 1.61, "ωB97M-V": 1.51}, "log10_rate_constant_per_second": {"r²SCAN+rVV10": [2.6, 6.0, 8.2, 9.8], "rev-vdW-DF2": [3.8, 6.9, 9.0, 10.5], "optB88-vdW": [-0.9, 3.1, 5.8, 7.7], "HSE06-D3(BJ)": [0.8, 4.5, 6.9, 8.7], "ωB97M-V": [1.9, 5.4, 7.7, 9.4], "spread": [4.7, 3.8, 3.2, 2.8]}}, "log10_share_of_sites_taken_if_it_did_not_react": {"r²SCAN+rVV10": [0.0, -1.9, -4.2, -5.8], "rev-vdW-DF2": [-0.2, -2.8, -4.9, -6.5], "optB88-vdW": [0.0, 0.0, -1.8, -3.7], "HSE06-D3(BJ)": [0.0, -0.5, -2.9, -4.7], "ωB97M-V": [0.0, -1.3, -3.7, -5.4], "spread": [0.2, 2.8, 3.1, 2.8]}}, "reactions": [{"equation": "O–H* + Hf(MeCp)₂Me(OMe) → O–Hf(MeCp)₂(OMe)* + CH₄", "vibrations": "calculated and estimated", "over_its_transition_state_from_the_bound_molecule": {"log10_prefactor_per_second_at_250_C": 12.4, "arrhenius_activation_energy_eV_at_250_C": {"r²SCAN+rVV10": 0.74, "rev-vdW-DF2": 0.66, "optB88-vdW": 0.71, "HSE06-D3(BJ)": 0.83, "ωB97M-V": 0.93}, "log10_rate_constant_per_second": {"r²SCAN+rVV10": [3.5, 5.2, 6.4, 7.2], "rev-vdW-DF2": [4.5, 6.0, 7.0, 7.8], "optB88-vdW": [3.9, 5.5, 6.6, 7.4], "HSE06-D3(BJ)": [2.4, 4.3, 5.6, 6.6], "ωB97M-V": [1.4, 3.5, 4.9, 5.9], "spread": [3.1, 2.5, 2.1, 1.9]}}, "log10_reverse_rate_constant_per_second": {"r²SCAN+rVV10": [-10.8, -6.2, -3.1, -0.9], "rev-vdW-DF2": [-9.1, -4.9, -2.0, 0.1], "optB88-vdW": [-10.1, -5.6, -2.6, -0.4], "HSE06-D3(BJ)": [-10.6, -6.1, -3.0, -0.8], "ωB97M-V": [-13.0, -8.0, -4.6, -2.1], "spread": [3.9, 3.1, 2.6, 2.2]}, "log10_chance_that_a_colliding_molecule_reacts_before_it_leaves": {"r²SCAN+rVV10": [-0.1, -0.8, -1.8, -2.6], "rev-vdW-DF2": [-0.1, -0.9, -1.9, -2.7], "optB88-vdW": [0.0, 0.0, -0.1, -0.5], "HSE06-D3(BJ)": [0.0, -0.4, -1.3, -2.1], "ωB97M-V": [-0.7, -1.9, -2.8, -3.4], "spread": [0.7, 1.9, 2.7, 2.9]}, "log10_rate_per_site_per_second_if_it_were_the_only_reaction": {"r²SCAN+rVV10": [3.4, 3.3, 2.2, 1.4], "rev-vdW-DF2": [3.9, 3.1, 2.1, 1.3], "optB88-vdW": [3.7, 4.1, 4.0, 3.5], "HSE06-D3(BJ)": [2.4, 3.6, 2.7, 1.9], "ωB97M-V": [1.3, 2.1, 1.2, 0.6], "spread": [2.6, 2.0, 2.8, 2.9]}}, {"equation": "O–H* + Hf(MeCp)₂Me(OMe) → O–Hf(MeCp)₂Me* + MeOH", "vibrations": "calculated", "over_its_transition_state_from_the_bound_molecule": {"log10_prefactor_per_second_at_250_C": 11.3, "log10_rate_constant_per_second": {"r²SCAN+rVV10": [1.9, 3.7, 4.9, 5.8], "rev-vdW-DF2": [2.2, 3.9, 5.1, 5.9], "optB88-vdW": [2.7, 4.4, 5.5, 6.3], "HSE06-D3(BJ)": [1.7, 3.5, 4.8, 5.7], "ωB97M-V": [2.5, 4.2, 5.4, 6.2], "spread": [1.0, 0.9, 0.7, 0.6]}}, "log10_rate_per_site_per_second_if_it_were_the_only_reaction": {"r²SCAN+rVV10": [1.9, 1.8, 0.8, 0.0], "rev-vdW-DF2": [2.0, 1.1, 0.2, -0.5], "optB88-vdW": [2.7, 3.9, 3.5, 2.5], "HSE06-D3(BJ)": [1.7, 2.9, 1.9, 1.0], "ωB97M-V": [2.5, 2.9, 1.7, 0.8], "spread": [1.0, 2.8, 3.3, 3.0]}}]}, "run_times": ["placing of the adsorbate's starts, by geometry alone: 7 s on 4 vCPUs (AMD EPYC).", "relaxations with a learned potential, and not DFT, 2 runs (137 atoms): 2 to 82 s each on one shared H100.", "anneals by molecular dynamics, and relaxations with a learned potential, and not DFT, 3 runs (131 to 137 atoms): 38 to 81 s each on one shared H100.", "search for poses with the learned potential PET-MAD-S 1.6.0 and D3 (137 atoms): 1,721 s on 16 vCPUs (AMD EPYC).", "r²SCAN+rVV10 relaxation, with the learned potential PET-MAD choosing the steps, 12 runs (101 to 137 atoms): 36 to 203 s each on 16 vCPUs (AMD EPYC, Intel Xeon).", "r²SCAN+rVV10 single point, with a search for lower electronic states, 15 runs (101 to 137 atoms): 47 to 145 s each on 16 vCPUs (AMD EPYC, Intel Xeon).", "r²SCAN+rVV10 relaxation of a molecule in the DFT code, with the learned potential PET-MAD choosing the steps (36 atoms): 74 s on 16 vCPUs (AMD EPYC).", "r²SCAN+rVV10 single point of a molecule in the DFT code, with a search for lower electronic states (36 atoms): 57 s on 16 vCPUs (AMD EPYC).", "search for the step's paths with the learned potential PET-MAD and D3(BJ), 2 runs (137 atoms): 3,629 to 3,729 s each on 16 vCPUs (AMD EPYC, Intel Xeon).", "first guesses at the step's saddles with the learned potential PET-MAD and D3(BJ), 2 runs (137 atoms): 596 to 825 s each on 16 vCPUs (AMD EPYC).", "searches for saddles and their ends with a learned potential, and not DFT, 6 runs (137 atoms): 58 to 423 s each on one shared H100.", "turning groups about their bonds, with no energies, 2 runs: 2 s each on 4 vCPUs (AMD EPYC).", "checks of the proposed structures with the learned potential PET-MAD and D3(BJ), 2 runs (137 atoms): 460 to 472 s each on 8 vCPUs (AMD EPYC, Intel Xeon).", "r²SCAN+rVV10 search for saddles and their ends in the DFT code, with the learned potential PET-MAD choosing the steps, 2 runs (137 atoms): 2,208 to 2,943 s each on 16 vCPUs (AMD EPYC).", "r²SCAN+rVV10 relaxation of a molecule in the DFT code, with the learned potential PET-MAD choosing the steps, 2 runs (5 to 6 atoms): 17 to 23 s each on 8 vCPUs (AMD EPYC).", "r²SCAN+rVV10 single point of a molecule in the DFT code, with a search for lower electronic states, 2 runs (5 to 6 atoms): 22 to 34 s each on 8 vCPUs (AMD EPYC).", "rev-vdW-DF2 single point of a molecule in the DFT code, with a search for lower electronic states (36 atoms): 27 s on 16 vCPUs (AMD EPYC).", "optB88-vdW single point of a molecule in the DFT code, with a search for lower electronic states (36 atoms): 40 s on 16 vCPUs (Intel Xeon).", "HSE06-D3(BJ) single point of a molecule in the DFT code, with a search for lower electronic states (36 atoms): 16 s on one H200.", "ωB97M-V single point of a molecule in the DFT code, with a search for lower electronic states (36 atoms): 22 s on one H200.", "rev-vdW-DF2 single point of a molecule in the DFT code, with a search for lower electronic states, 2 runs (5 to 6 atoms): 14 to 17 s each on 8 vCPUs (AMD EPYC).", "optB88-vdW single point of a molecule in the DFT code, with a search for lower electronic states, 2 runs (5 to 6 atoms): 16 to 21 s each on 8 vCPUs (AMD EPYC).", "HSE06-D3(BJ) single point of a molecule in the DFT code, with a search for lower electronic states, 2 runs (5 to 6 atoms): 13 to 22 s each on 8 vCPUs (AMD EPYC).", "ωB97M-V single point of a molecule in the DFT code, with a search for lower electronic states, 2 runs (5 to 6 atoms): 40 to 57 s each on 8 vCPUs (AMD EPYC).", "rev-vdW-DF2 single point, with a search for lower electronic states, 2 runs (101 atoms): 31 s each on 16 vCPUs (AMD EPYC).", "optB88-vdW single point, with a search for lower electronic states, 2 runs (101 atoms): 31 to 75 s each on 16 vCPUs (AMD EPYC, Intel Xeon).", "HSE06-D3(BJ) single point, with a search for lower electronic states, 2 runs (101 atoms): 15 to 19 s each on one H200.", "ωB97M-V single point, with a search for lower electronic states, 2 runs (101 atoms): 28 to 29 s each on one H200.", "rev-vdW-DF2 single points on 4 structures in the DFT code, with a search for lower electronic states (137 atoms): 199 s on 16 vCPUs (AMD EPYC).", "optB88-vdW single points on 4 structures in the DFT code, with a search for lower electronic states (137 atoms): 238 s on 16 vCPUs (AMD EPYC).", "HSE06-D3(BJ) single points on 4 structures in the DFT code, with a search for lower electronic states (137 atoms): 59 s on one H200.", "ωB97M-V single points on 4 structures in the DFT code, with a search for lower electronic states (137 atoms): 156 s on one H200.", "rev-vdW-DF2 single points on 5 structures in the DFT code, with a search for lower electronic states (137 atoms): 242 s on 16 vCPUs (AMD EPYC).", "optB88-vdW single points on 5 structures in the DFT code, with a search for lower electronic states (137 atoms): 227 s on 16 vCPUs (AMD EPYC).", "HSE06-D3(BJ) single points on 5 structures in the DFT code, with a search for lower electronic states (137 atoms): 74 s on one H200.", "ωB97M-V single points on 5 structures in the DFT code, with a search for lower electronic states (137 atoms): 202 s on one H200.", "r²SCAN+rVV10 force constants by finite differences in the DFT code, 20 runs (36 to 137 atoms): 56 to 1,591 s each on 16 vCPUs (AMD EPYC).", "r²SCAN+rVV10 force constants by finite differences in the DFT code (6 atoms): 135 s on 8 vCPUs (AMD EPYC)."]}